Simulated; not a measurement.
{"material": "amorphous Ta₀.₉Al₀.₁O₂.₄ on GaAs", "family": "amorphous insulators on silicon, germanium and other cubic channels", "design": {"channel": "GaAs", "host": "Ta", "guest": "Al", "share": 0.1, "nitrogen": 0}, "what": "one periodic stack of amorphous Ta₀.₉Al₀.₁O₂.₄ and GaAs(001), with two interfaces", "formula": "Al4Ga48Ta34As40O103", "method": "A stack is periodic, with two abrupt interfaces on GaAs(001), and has no native oxide, interlayer, hydrogen or fixed charge. Both of the channel's faces end in Ga. The insulator has just enough extra anions to take the electrons of the faces' cut bonds. The insulator was melted and quenched between the faces by the learned potential PET-MAD, with every mass set to 25 u, under restraints that keep the channel whole, its back bonds free of anions, the anions apart and the film unpolarised. Then r²SCAN relaxed it for up to about eight steps at one k-point, with the channel's inner planes held, and lined up the two sides by the potentials at their atoms. The insulator's edges are medians over 6 cells of the glass alone, which PET-MAD quenched and r²SCAN relaxed. They are from PBE0 with 1/ε∞ of exact exchange, in one snapshot of PET-MAD's zero-point and 300 K vibrations. The channel's edges are HSE06's at r²SCAN's lattice, with the valence edge raised as spin–orbit coupling raises r²SCAN's. The code is our DFT code, but for the channel's lattice and spin–orbit shift and the glass's ε∞, which are VASP's.", "check_against_measurements": {"summary": "This method failed its check, against internal photoemission from one group on 12 channels and photoemission from seven groups on silicon. Between channels, a change in the insulator's conduction edge over the channel's valence edge was 0.68 eV off (root mean square), where 0.5 was allowed and predicting no change gives 0.70. A change of insulator was 0.69 eV off for electrons, against 0.64, and 0.87 for holes, against 0.92. Without silica, both were about twice as far off as predicting no change. Against internal photoemission, the conduction edges of insulators other than silica lay 0.5 eV too low on silicon, on average, and 0.5 eV too high on germanium. Barriers for holes were 0.7 eV too high on average, and Al₂O₃'s and HfO₂'s on silicon 0.9 to 2.3 eV too high. Nine of the alloy channels weren't compared, SiGe among them. The channel's gap, which the barrier for electrons subtracts, is unchecked, as are the density, the permittivity and the bonds.", "properties": {}}, "caveats": ["The potential feels no long-range field, and it sets where the ions near the interface end up, and so the interface's dipole. Melting eight pairs again in r²SCAN moved their mean barriers by up to 0.7 eV, and the standard errors leave that out.", "A stack has a gap if r²SCAN gives it over 0.3 eV at its one k-point. The others are averaged in, and the mean is unsound if they are the majority.", "By our own rule, a cell is partly crystallised if its cations' strongest Bragg peak is over half a perfect crystal's. Glassy ones have 0.15 to 0.4 of it, and some lie between.", "The hybrid's gaps of these glasses can miss those of real films by about 2 eV either way. Silica's is 9.9 eV against a measured 8.9 (Afanas'ev and Stesmans, 2000)."], "this_stack": {"electron_barrier_ev": 1.004, "hole_barrier_ev": 3.51, "r2scan_gap_at_one_k_point_ev": 1.617}, "mean_of_all_stacks": {"electron_barrier_ev": 1.259, "hole_barrier_ev": 3.256, "percent_with_a_gap": 100.0}, "partly_crystallised": false, "strongest_bragg_peak_of_the_cations": 0.411, "mean_atom_of_the_channel_faces": {"bonds_to_insulator_anions": 2.062, "bonds_to_insulator_cations": 0.188, "bonds_along_the_face": 0.0, "share_with_under_four_bonds": 0.0}, "largest_force_left_ev_angstrom": 0.094, "quench_ps": 13.8, "structure_from_learned_potential": {"lattice_angstrom": [[11.336, 0.0, 0.0], [0.0, 11.336, 0.0], [0.0, 0.0, 32.667]], "sites_fractional": [["Ga", 0.0062, 0.0228, 0.4365], ["Ga", 0.222, 0.218, 0.4366], ["Ga", 0.9741, 0.4639, 0.4309], ["Ga", 0.2508, 0.7865, 0.4366], ["Ga", 0.4876, 0.9567, 0.4385], ["Ga", 0.7549, 0.2707, 0.4228], ["Ga", 0.5196, 0.5378, 0.4368], ["Ga", 0.7539, 0.7062, 0.4381], ["As", 0.1258, 0.3635, 0.3919], ["As", 0.38, 0.1171, 0.3963], ["As", 0.1139, 0.8845, 0.3907], ["As", 0.3656, 0.6338, 0.3952], ["As", 0.6104, 0.3868, 0.389], ["As", 0.8753, 0.1264, 0.3881], ["As", 0.637, 0.8625, 0.3956], ["As", 0.8764, 0.6106, 0.3873], ["Ga", 0.0011, 0.2485, 0.3457], ["Ga", 0.2506, 0.003, 0.3488], ["Ga", 0.998, 0.7489, 0.3475], ["Ga", 0.2521, 0.5009, 0.3498], ["Ga", 0.4938, 0.2472, 0.3488], ["Ga", 0.7462, 0.9946, 0.3487], ["Ga", 0.5003, 0.75, 0.35], ["Ga", 0.7452, 0.4971, 0.3451], ["As", 0.125, 0.125, 0.3037], ["As", 0.375, 0.375, 0.3037], ["As", 0.125, 0.625, 0.3037], ["As", 0.375, 0.875, 0.3037], ["As", 0.625, 0.125, 0.3037], ["As", 0.875, 0.375, 0.3037], ["As", 0.625, 0.625, 0.3037], ["As", 0.875, 0.875, 0.3037], ["Ga", 0.0, 0.0, 0.2603], ["Ga", 0.25, 0.25, 0.2603], ["Ga", 0.0, 0.5, 0.2603], ["Ga", 0.25, 0.75, 0.2603], ["Ga", 0.5, 0.0, 0.2603], ["Ga", 0.75, 0.25, 0.2603], ["Ga", 0.5, 0.5, 0.2603], ["Ga", 0.75, 0.75, 0.2603], ["As", 0.125, 0.375, 0.2169], ["As", 0.375, 0.125, 0.2169], ["As", 0.125, 0.875, 0.2169], ["As", 0.375, 0.625, 0.2169], ["As", 0.625, 0.375, 0.2169], ["As", 0.875, 0.125, 0.2169], ["As", 0.625, 0.875, 0.2169], ["As", 0.875, 0.625, 0.2169], ["Ga", 0.0, 0.25, 0.1735], ["Ga", 0.25, 0.0, 0.1735], ["Ga", 0.0, 0.75, 0.1735], ["Ga", 0.25, 0.5, 0.1735], ["Ga", 0.5, 0.25, 0.1735], ["Ga", 0.75, 0.0, 0.1735], ["Ga", 0.5, 0.75, 0.1735], ["Ga", 0.75, 0.5, 0.1735], ["As", 0.125, 0.125, 0.1301], ["As", 0.375, 0.375, 0.1301], ["As", 0.125, 0.625, 0.1301], ["As", 0.375, 0.875, 0.1301], ["As", 0.625, 0.125, 0.1301], ["As", 0.875, 0.375, 0.1301], ["As", 0.625, 0.625, 0.1301], ["As", 0.875, 0.875, 0.1301], ["Ga", 0.0075, 0.9944, 0.0852], ["Ga", 0.2561, 0.2456, 0.0867], ["Ga", 0.0008, 0.5042, 0.0864], ["Ga", 0.2394, 0.7545, 0.0846], ["Ga", 0.5037, 0.0001, 0.0861], ["Ga", 0.7485, 0.2515, 0.0893], ["Ga", 0.5038, 0.4996, 0.0853], ["Ga", 0.7541, 0.7465, 0.0855], ["As", 0.1316, 0.3768, 0.0456], ["As", 0.38, 0.1235, 0.0414], ["As", 0.1124, 0.8674, 0.0359], ["As", 0.3714, 0.6271, 0.0445], ["As", 0.6465, 0.3791, 0.042], ["As", 0.8801, 0.1349, 0.0484], ["As", 0.639, 0.8825, 0.0441], ["As", 0.8878, 0.6314, 0.0397], ["Ga", 0.9937, 0.2653, 0.0052], ["Ga", 0.2685, 0.9764, 0.0001], ["Ga", 0.9656, 0.7451, 0.9756], ["Ga", 0.2725, 0.4786, 0.0027], ["Ga", 0.5164, 0.2541, 0.004], ["Ga", 0.7658, 0.0176, 0.0028], ["Ga", 0.48, 0.7773, 0.0087], ["Ga", 0.7988, 0.4807, 0.997], ["Ta", 0.1409, 0.9835, 0.8327], ["O", 0.3582, 0.4499, 0.7311], ["O", 0.6239, 0.9401, 0.929], ["O", 0.26, 0.6864, 0.707], ["O", 0.4253, 0.3575, 0.5687], ["Ta", 0.0175, 0.681, 0.5], ["O", 0.0434, 0.0537, 0.8902], ["O", 0.983, 0.3709, 0.6758], ["Ta", 0.6371, 0.4463, 0.7488], ["O", 0.8085, 0.8181, 0.8853], ["Ta", 0.7747, 0.9611, 0.7406], ["O", 0.4815, 0.7696, 0.6781], ["Ta", 0.6666, 0.7805, 0.9325], ["O", 0.0102, 0.4774, 0.7868], ["O", 0.4047, 0.2361, 0.6457], ["O", 0.2875, 0.2239, 0.9436], ["O", 0.1378, 0.2731, 0.5752], ["O", 0.7162, 0.6848, 0.8163], ["O", 0.347, 0.8807, 0.7406], ["O", 0.1454, 0.7607, 0.4795], ["Ta", 0.8903, 0.9785, 0.5359], ["O", 0.8738, 0.8037, 0.6322], ["Al", 0.1938, 0.8015, 0.7421], ["Ta", 0.2984, 0.5962, 0.9004], ["O", 0.9182, 0.3584, 0.6043], ["O", 0.13, 0.4897, 0.7197], ["O", 0.0593, 0.1573, 0.971], ["O", 0.7174, 0.2043, 0.4728], ["O", 0.1598, 0.2043, 0.6536], ["O", 0.5304, 0.255, 0.9435], ["O", 0.5618, 0.7089, 0.9667], ["O", 0.1414, 0.5542, 0.8766], ["O", 0.3286, 0.0024, 0.8143], ["O", 0.0512, 0.6252, 0.5541], ["O", 0.1355, 0.9346, 0.7772], ["Ta", 0.5637, 0.6176, 0.6599], ["O", 0.3907, 0.8866, 0.9858], ["O", 0.169, 0.6972, 0.7827], ["Ta", 0.396, 0.3443, 0.9305], ["O", 0.6498, 0.3099, 0.6102], ["O", 0.9056, 0.4704, 0.8885], ["O", 0.8069, 0.836, 0.7064], ["O", 0.244, 0.1228, 0.866], ["O", 0.2857, 0.0883, 0.5329], ["O", 0.9683, 0.6709, 0.8293], ["O", 0.2517, 0.4744, 0.8088], ["Ta", 0.8538, 0.7822, 0.8308], ["O", 0.7161, 0.4914, 0.9477], ["O", 0.0295, 0.6533, 0.6404], ["O", 0.542, 0.0004, 0.4894], ["O", 0.4734, 0.2111, 0.5012], ["Ta", 0.4522, 0.9235, 0.7841], ["O", 0.192, 0.4514, 0.6425], ["O", 0.9203, 0.6048, 0.7121], ["O", 0.3908, 0.6318, 0.8547], ["O", 0.5278, 0.0756, 0.7992], ["O", 0.9333, 0.3886, 0.9703], ["Ta", 0.1176, 0.5718, 0.8134], ["O", 0.7418, 0.925, 0.5661], ["O", 0.86, 0.3671, 0.4542], ["O", 0.8716, 0.7255, 0.4773], ["O", 0.33, 0.9893, 0.6618], ["Ta", 0.1476, 0.1561, 0.9236], ["O", 0.786, 0.0591, 0.8905], ["O", 0.5763, 0.9179, 0.739], ["O", 0.0246, 0.6038, 0.9546], ["O", 0.9936, 0.2606, 0.5101], ["O", 0.867, 0.9718, 0.9601], ["Ta", 0.1305, 0.1769, 0.5285], ["Ta", 0.9405, 0.693, 0.593], ["Al", 0.1855, 0.8579, 0.921], ["O", 0.7519, 0.3898, 0.5402], ["Al", 0.3763, 0.424, 0.7839], ["O", 0.223, 0.4727, 0.9445], ["O", 0.4804, 0.9047, 0.5648], ["O", 0.2406, 0.2931, 0.4921], ["Ta", 0.0838, 0.3363, 0.6302], ["O", 0.5122, 0.1061, 0.879], ["O", 0.0386, 0.0486, 0.5491], ["Ta", 0.9128, 0.9548, 0.9055], ["O", 0.5205, 0.129, 0.5765], ["O", 0.7171, 0.2688, 0.8982], ["O", 0.9244, 0.0319, 0.737], ["O", 0.806, 0.7425, 0.9603], ["O", 0.5822, 0.9676, 0.649], ["O", 0.517, 0.5125, 0.7911], ["O", 0.0312, 0.8352, 0.9307], ["O", 0.9479, 0.8204, 0.5506], ["O", 0.2064, 0.1366, 0.728], ["Ta", 0.5623, 0.1964, 0.7552], ["Ta", 0.059, 0.1247, 0.7545], ["O", 0.6727, 0.1251, 0.9744], ["O", 0.9961, 0.2707, 0.7458], ["Ta", 0.3065, 0.1448, 0.6783], ["Ta", 0.6113, 0.8886, 0.5979], ["Ta", 0.5615, 0.637, 0.8358], ["O", 0.4067, 0.2664, 0.7921], ["O", 0.8192, 0.1339, 0.5422], ["Ta", 0.0399, 0.465, 0.9254], ["O", 0.6087, 0.5841, 0.7146], ["O", 0.4438, 0.1109, 0.7169], ["Ta", 0.9467, 0.744, 0.6834], ["Ta", 0.3925, 0.3427, 0.5133], ["O", 0.5983, 0.709, 0.8857], ["O", 0.6108, 0.7338, 0.6147], ["O", 0.6398, 0.3083, 0.7879], ["O", 0.823, 0.5848, 0.584], ["O", 0.2008, 0.8698, 0.8682], ["O", 0.4295, 0.5082, 0.92], ["O", 0.0868, 0.3078, 0.908], ["Ta", 0.4496, 0.0533, 0.5324], ["O", 0.4211, 0.544, 0.6549], ["O", 0.3903, 0.3044, 0.8729], ["O", 0.3617, 0.8783, 0.458], ["O", 0.0378, 0.5373, 0.4752], ["O", 0.6801, 0.5176, 0.6388], ["Ta", 0.7672, 0.4207, 0.598], ["Ta", 0.4697, 0.924, 0.6906], ["O", 0.6935, 0.1123, 0.7355], ["Ta", 0.8251, 0.2714, 0.5087], ["O", 0.0749, 0.1356, 0.8103], ["Ta", 0.6451, 0.1129, 0.9171], ["Ta", 0.2712, 0.5323, 0.6921], ["O", 0.7869, 0.8982, 0.7919], ["Ta", 0.7454, 0.4281, 0.8971], ["O", 0.069, 0.8222, 0.7083], ["O", 0.9083, 0.9748, 0.4803], ["O", 0.9724, 0.9091, 0.8421], ["O", 0.1207, 0.1134, 0.464], ["Ta", 0.3954, 0.1593, 0.8417], ["O", 0.6416, 0.4945, 0.8603], ["Al", 0.503, 0.263, 0.6039], ["O", 0.2159, 0.9949, 0.9449], ["O", 0.4483, 0.4615, 0.481], ["O", 0.3991, 0.3783, 0.9907], ["O", 0.7972, 0.4356, 0.7431], ["O", 0.5663, 0.3312, 0.7163], ["O", 0.27, 0.7288, 0.9303], ["Ta", 0.971, 0.4414, 0.729], ["O", 0.5002, 0.7912, 0.8106], ["O", 0.6331, 0.6252, 0.4593]]}, "structure_after_r2scan": {"lattice_angstrom": [[11.336, 0.0, 0.0], [0.0, 11.336, 0.0], [0.0, 0.0, 32.667]], "sites_fractional": [["Ga", 0.0001, 0.0206, 0.4355], ["Ga", 0.2163, 0.2151, 0.436], ["Ga", 0.9737, 0.466, 0.4313], ["Ga", 0.2556, 0.8072, 0.4425], ["Ga", 0.4949, 0.9676, 0.4338], ["Ga", 0.7548, 0.2738, 0.4212], ["Ga", 0.5197, 0.5322, 0.4374], ["Ga", 0.7507, 0.7042, 0.4377], ["As", 0.1252, 0.3647, 0.3922], ["As", 0.3775, 0.1199, 0.395], ["As", 0.1168, 0.8846, 0.3918], ["As", 0.366, 0.642, 0.3991], ["As", 0.6093, 0.3879, 0.388], ["As", 0.8738, 0.1278, 0.3874], ["As", 0.6376, 0.8597, 0.3938], ["As", 0.8757, 0.6106, 0.3871], ["Ga", 0.0018, 0.2495, 0.3455], ["Ga", 0.2499, 0.0023, 0.3479], ["Ga", 0.9994, 0.7481, 0.3479], ["Ga", 0.2529, 0.5049, 0.351], ["Ga", 0.4946, 0.2475, 0.3477], ["Ga", 0.7463, 0.9951, 0.3477], ["Ga", 0.4987, 0.7483, 0.3497], ["Ga", 0.7456, 0.4971, 0.3447], ["As", 0.125, 0.125, 0.3037], ["As", 0.375, 0.375, 0.3037], ["As", 0.125, 0.625, 0.3037], ["As", 0.375, 0.875, 0.3037], ["As", 0.625, 0.125, 0.3037], ["As", 0.875, 0.375, 0.3037], ["As", 0.625, 0.625, 0.3037], ["As", 0.875, 0.875, 0.3037], ["Ga", 0.0, 0.0, 0.2603], ["Ga", 0.25, 0.25, 0.2603], ["Ga", 0.0, 0.5, 0.2603], ["Ga", 0.25, 0.75, 0.2603], ["Ga", 0.5, 0.0, 0.2603], ["Ga", 0.75, 0.25, 0.2603], ["Ga", 0.5, 0.5, 0.2603], ["Ga", 0.75, 0.75, 0.2603], ["As", 0.125, 0.375, 0.2169], ["As", 0.375, 0.125, 0.2169], ["As", 0.125, 0.875, 0.2169], ["As", 0.375, 0.625, 0.2169], ["As", 0.625, 0.375, 0.2169], ["As", 0.875, 0.125, 0.2169], ["As", 0.625, 0.875, 0.2169], ["As", 0.875, 0.625, 0.2169], ["Ga", 0.0, 0.25, 0.1735], ["Ga", 0.25, 0.0, 0.1735], ["Ga", 0.0, 0.75, 0.1735], ["Ga", 0.25, 0.5, 0.1735], ["Ga", 0.5, 0.25, 0.1735], ["Ga", 0.75, 0.0, 0.1735], ["Ga", 0.5, 0.75, 0.1735], ["Ga", 0.75, 0.5, 0.1735], ["As", 0.125, 0.125, 0.1301], ["As", 0.375, 0.375, 0.1301], ["As", 0.125, 0.625, 0.1301], ["As", 0.375, 0.875, 0.1301], ["As", 0.625, 0.125, 0.1301], ["As", 0.875, 0.375, 0.1301], ["As", 0.625, 0.625, 0.1301], ["As", 0.875, 0.875, 0.1301], ["Ga", 0.0068, 0.9941, 0.0852], ["Ga", 0.2552, 0.2454, 0.0866], ["Ga", 0.0001, 0.5041, 0.0862], ["Ga", 0.2384, 0.7546, 0.0847], ["Ga", 0.5026, 0.0004, 0.0862], ["Ga", 0.7479, 0.2516, 0.0889], ["Ga", 0.5022, 0.5001, 0.0853], ["Ga", 0.7531, 0.7467, 0.0853], ["As", 0.1281, 0.3748, 0.0453], ["As", 0.375, 0.1199, 0.0409], ["As", 0.1093, 0.8649, 0.0359], ["As", 0.3674, 0.6241, 0.044], ["As", 0.6417, 0.3774, 0.0412], ["As", 0.8762, 0.1312, 0.048], ["As", 0.6346, 0.8796, 0.0434], ["As", 0.8827, 0.6271, 0.0386], ["Ga", 0.9904, 0.2612, 0.0054], ["Ga", 0.2654, 0.9718, 0.9993], ["Ga", 0.9574, 0.7365, 0.975], ["Ga", 0.2665, 0.4767, 0.0014], ["Ga", 0.5075, 0.253, 0.0043], ["Ga", 0.7617, 0.0135, 0.0021], ["Ga", 0.4753, 0.7744, 0.0082], ["Ga", 0.7918, 0.4751, 0.9956], ["Ta", 0.1299, 0.9791, 0.8317], ["O", 0.3442, 0.4489, 0.7267], ["O", 0.6131, 0.9327, 0.9282], ["O", 0.2473, 0.6851, 0.705], ["O", 0.4321, 0.3185, 0.5644], ["Ta", 0.0169, 0.6883, 0.4997], ["O", 0.0324, 0.0489, 0.8901], ["O", 0.9683, 0.3679, 0.673], ["Ta", 0.6213, 0.4461, 0.7428], ["O", 0.7986, 0.8117, 0.8837], ["Ta", 0.7646, 0.9612, 0.7394], ["O", 0.4725, 0.7613, 0.6784], ["Ta", 0.6569, 0.7736, 0.9318], ["O", 0.995, 0.4779, 0.7834], ["O", 0.3993, 0.2015, 0.6389], ["O", 0.2806, 0.2174, 0.9434], ["O", 0.1303, 0.2611, 0.5733], ["O", 0.7065, 0.6794, 0.8143], ["O", 0.338, 0.8728, 0.7415], ["O", 0.146, 0.7759, 0.483], ["Ta", 0.8788, 0.9714, 0.534], ["O", 0.8695, 0.7978, 0.6303], ["Al", 0.1853, 0.7983, 0.7416], ["Ta", 0.288, 0.5884, 0.8987], ["O", 0.9061, 0.3319, 0.6018], ["O", 0.1145, 0.491, 0.7155], ["O", 0.0556, 0.1532, 0.9712], ["O", 0.7163, 0.2014, 0.4702], ["O", 0.1473, 0.1932, 0.6523], ["O", 0.5218, 0.248, 0.9436], ["O", 0.5543, 0.7011, 0.9662], ["O", 0.1334, 0.5458, 0.8738], ["O", 0.3205, 0.9985, 0.814], ["O", 0.0485, 0.6223, 0.5527], ["O", 0.1283, 0.9247, 0.7776], ["Ta", 0.5436, 0.6141, 0.6502], ["O", 0.3855, 0.8809, 0.9838], ["O", 0.1602, 0.6912, 0.7813], ["Ta", 0.3883, 0.3373, 0.93], ["O", 0.6475, 0.2737, 0.6068], ["O", 0.8969, 0.4578, 0.8863], ["O", 0.8009, 0.8414, 0.7041], ["O", 0.235, 0.1185, 0.8652], ["O", 0.2746, 0.073, 0.5298], ["O", 0.9593, 0.6678, 0.8281], ["O", 0.2382, 0.4661, 0.8046], ["Ta", 0.8438, 0.7781, 0.8292], ["O", 0.7119, 0.4846, 0.9454], ["O", 0.0344, 0.6581, 0.6403], ["O", 0.5625, 0.9889, 0.4848], ["O", 0.4588, 0.1796, 0.4944], ["Ta", 0.4435, 0.9189, 0.7838], ["O", 0.1774, 0.4399, 0.6398], ["O", 0.9077, 0.6071, 0.709], ["O", 0.382, 0.6211, 0.8527], ["O", 0.517, 0.0746, 0.7975], ["O", 0.929, 0.3837, 0.9696], ["Ta", 0.1062, 0.5656, 0.811], ["O", 0.7261, 0.9208, 0.5636], ["O", 0.858, 0.3692, 0.4539], ["O", 0.8716, 0.7261, 0.4754], ["O", 0.3121, 0.9738, 0.6638], ["Ta", 0.1405, 0.1487, 0.9232], ["O", 0.776, 0.0513, 0.8898], ["O", 0.5661, 0.9155, 0.7379], ["O", 0.0134, 0.5983, 0.9509], ["O", 0.9889, 0.2487, 0.5069], ["O", 0.8621, 0.9697, 0.9593], ["Ta", 0.1261, 0.163, 0.5267], ["Ta", 0.9394, 0.6825, 0.5931], ["Al", 0.1769, 0.8514, 0.9203], ["O", 0.7432, 0.3844, 0.5383], ["Al", 0.3651, 0.4216, 0.7799], ["O", 0.2118, 0.4675, 0.9432], ["O", 0.4632, 0.8702, 0.5521], ["O", 0.2352, 0.2848, 0.4915], ["Ta", 0.0721, 0.3225, 0.6275], ["O", 0.5018, 0.1014, 0.8777], ["O", 0.0284, 0.0382, 0.5474], ["Ta", 0.9042, 0.9471, 0.9049], ["O", 0.5137, 0.0751, 0.5715], ["O", 0.7063, 0.2616, 0.897], ["O", 0.9137, 0.0348, 0.737], ["O", 0.7975, 0.7394, 0.959], ["O", 0.5592, 0.9624, 0.6458], ["O", 0.5054, 0.5117, 0.7861], ["O", 0.0223, 0.8292, 0.93], ["O", 0.9341, 0.8107, 0.5491], ["O", 0.1947, 0.1328, 0.7267], ["Ta", 0.55, 0.195, 0.7533], ["Ta", 0.048, 0.1279, 0.753], ["O", 0.6681, 0.1182, 0.9727], ["O", 0.9874, 0.2742, 0.7445], ["Ta", 0.2967, 0.1321, 0.6762], ["Ta", 0.5843, 0.8989, 0.5901], ["Ta", 0.5528, 0.6307, 0.8346], ["O", 0.3974, 0.2653, 0.79], ["O", 0.8122, 0.1281, 0.5402], ["Ta", 0.0295, 0.4561, 0.9241], ["O", 0.5973, 0.5723, 0.7039], ["O", 0.4305, 0.1073, 0.7154], ["Ta", 0.9415, 0.7468, 0.6818], ["Ta", 0.3939, 0.318, 0.5096], ["O", 0.5903, 0.7007, 0.8845], ["O", 0.5868, 0.7431, 0.6113], ["O", 0.6304, 0.3093, 0.7832], ["O", 0.8321, 0.5621, 0.5911], ["O", 0.189, 0.8662, 0.8673], ["O", 0.4188, 0.5016, 0.9191], ["O", 0.0805, 0.3, 0.9069], ["Ta", 0.4352, 0.013, 0.5197], ["O", 0.3942, 0.5527, 0.6477], ["O", 0.3806, 0.3001, 0.8719], ["O", 0.3627, 0.9123, 0.4658], ["O", 0.0432, 0.5485, 0.4727], ["O", 0.6396, 0.5013, 0.6248], ["Ta", 0.7542, 0.3972, 0.5955], ["Ta", 0.4607, 0.9151, 0.6894], ["O", 0.6814, 0.1107, 0.7336], ["Ta", 0.8225, 0.2657, 0.5067], ["O", 0.0659, 0.1314, 0.809], ["Ta", 0.6364, 0.1057, 0.9163], ["Ta", 0.2566, 0.5327, 0.6881], ["O", 0.7766, 0.8943, 0.7902], ["Ta", 0.7356, 0.4203, 0.8947], ["O", 0.0621, 0.8257, 0.7076], ["O", 0.9003, 0.9711, 0.4788], ["O", 0.9616, 0.9063, 0.841], ["O", 0.1188, 0.1053, 0.4625], ["Ta", 0.3863, 0.1559, 0.8405], ["O", 0.6294, 0.4872, 0.858], ["Al", 0.5034, 0.2175, 0.5981], ["O", 0.208, 0.9882, 0.9441], ["O", 0.4543, 0.4379, 0.4783], ["O", 0.3926, 0.3763, 0.9899], ["O", 0.782, 0.4339, 0.7368], ["O", 0.5488, 0.3261, 0.7128], ["O", 0.261, 0.7218, 0.9284], ["Ta", 0.9565, 0.4417, 0.7251], ["O", 0.4922, 0.7873, 0.8109], ["O", 0.6321, 0.622, 0.4597]]}, "definitions": "The barrier for holes is the channel's valence edge less the insulator's, and that for electrons is the insulator's conduction edge less the channel's. By our own rule, the glass's valence edge passes over one filled level for every 20 anions, which in oxides usually puts it 0.2 to 0.7 eV under the highest, and with nitrogen can put it further. Its conduction edge passes over up to as many empty levels that are spread over fewer than ten atoms.", "run_times": ["r²SCAN and HSE06 on the channel's crystal in our DFT code (8 atoms): 46 s on 16 vCPUs (Intel Xeon).", "melt, quench and vibrations of the glass with PET-MAD, 6 runs (102 atoms): 797 to 1,451 s each on 4 vCPUs (AMD EPYC, Intel Xeon).", "r²SCAN relaxation of the glass in our DFT code, 6 runs (102 atoms): 92 to 294 s each on 16 vCPUs (AMD EPYC).", "levels of the glass in our DFT code, once with HSE06 and twice with dielectric-dependent PBE0, 6 runs (102 atoms): 207 to 438 s each on 16 vCPUs (AMD EPYC, Intel Xeon).", "melt and quench of the insulator on the channel with PET-MAD, 10 runs (229 atoms): 661 to 1,435 s each on 16 vCPUs (AMD EPYC, Intel Xeon).", "r²SCAN relaxation of the stack in our DFT code, 10 runs (229 atoms): 190 to 694 s each on 16 vCPUs (AMD EPYC, Intel Xeon)."]}